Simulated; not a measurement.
{"title": "Electromigration barriers: the Zr vacancy on Zr3Al(100)", "crystal": {"formula": "Zr3Al", "structure": "L12", "space group": "Pm-3m (221)", "r²SCAN conventional cell's edges in Å, and its angles": [4.377, 4.377, 4.377, 90.0, 90.0, 90.0]}, "face": "A bare cut whose top atoms have shifted to the lowest form that was found within its own cell, 0.04 J/m² under the relaxed ideal cut in r²SCAN. The learned potentials PET-MAD and PET-OMat proposed such forms, and DFT relaxed their lowest few. Such a form can have a whole layer shifted, or two atoms exchanged. There was no search for a wider reconstruction or for segregation. It has Al and Zr outermost. The face was chosen before that search, among relaxed ideal cuts. Of this plane's 2 cuts this was the lowest in r²SCAN, at the exact composition. Of the 5 densest lattice planes that were compared, this had the lowest r²SCAN surface energy, as the mean of a cut's two sides. Those cuts are all between whole layers. A face with only part of its top layer wasn't among them, and can be lower.", "method": "Plane-wave PAW DFT, in a periodic slab of 80 atoms, 8.9 Å thick, with its lowest layers held, about 15 Å of vacuum and a dipole correction, at the perfect crystal's lattice at 0 K, with no spin–orbit coupling or zero-point energy. The learned potential PET-MAD proposed the starting structures, and gives none of the values. Structures and vibrations are r²SCAN's, without spin, with 0.25 eV of Gaussian smearing and k-points about 0.25 Å⁻¹ apart. Energies are single points on an interpolated mesh that is twice as fine, extrapolated from 0.15 eV of smearing to none, each with a search for lower electronic and magnetic states at 0.25 Å⁻¹. PBEsol and RPBE take those structures, scaled to their own volumes of the crystal. The smooth cutoff's middle is 360 eV in r²SCAN and 360 eV in the others.", "lab_check": "This method missed its lab check. The main method differed from 11 measured barriers of a metal's own adatom, on faces of Al, Cu, Ir, Rh and W, by 22% on average (9 too high), and gave no value for 1 more. Our limit for passing is 20%. Vacancies, formation energies and compounds' faces are unchecked.", "our_tests": "In r²SCAN, on pure metals, larger slabs moved 47 defects' easiest barriers on average by 5% of their mean size (0.29 eV at most, and 8 by over 10%), their formation energies by 10% (0.22 eV, and 22), and 39 activation energies by 4% (0.28 eV, and 7). Denser k-points moved barriers and activation energies by under 1% on average, and δD's prefactor by up to twofold. Compounds' faces weren't tested so. A search can miss a lower form or route. ", "about": "As this defect travels it carries 1 Zr atom the other way. A migration barrier is the highest saddle of the lowest route found on which the defect advances without end, over the lowest form that has the same atoms, which needn't lie on that route. How much it carries depends on its number too, so the activation energy adds its formation energy, with atoms taken from or given to the bulk. That is an effective energy at 300 °C, with the chemical potentials that the bulk's single defects set at the exact composition. δD is its number per area in equilibrium, with its vibrations' entropy, times its diffusion coefficient and an atom's volume, on a terrace with no steps or thermal expansion. Neither δD nor the activation energy is given where it forms for under 0.15 eV in this slab, since a face with so cheap a defect wouldn't stay in this form. Rates are from classical harmonic transition-state theory, with the forms in equilibrium with each other, and are poor for barriers under about 0.15 eV. All methods use r²SCAN's vibrations of all the free atoms, in which any mode under 0.7 THz counts as that, but for a saddle's unstable one. Diffusion is that of a walk on the listed hops. A hop with no prefactor of its own takes that of r²SCAN's limiting one, and a form with no vibrations of its own takes the entropy of r²SCAN's lowest. The walk's count of parallel paths can be threefold off. The temperatures stand for a working chip, an accelerated test and the hottest step in making its wiring, at zero pressure. The current's force isn't calculated here. Lengths are in Å, volumes in Å³, charges in e and moments in μB. Bader charges are rough, and are left out where the program found their basins unstable.", "search": {"about": "The potential tried hops of near atoms of either element into an empty site, and of two in a chain where one alone fell back. The defect had to stay within about 5 Å across, with at most three further misplaced atoms or empty sites, and no deeper than 1.6 Å. It sought no saddle over 7 eV. r²SCAN screened the likely hops by single points, and refined the lowest routes by climbing-image elastic bands.", "on the potential": {"forms": 4, "elastic bands": 17}, "in r²SCAN": {"single points": 9, "relaxations": 4, "elastic bands": 4}}, "supercell": [[8.7549, -8.7549, 0.0], [8.7549, 8.7549, 0.0], [0.0, 0.0, 24.0]], "top layers of the clean face, in r²SCAN": {"Al": {}, "Zr": {}}, "forms, with energies over each method's lowest": [{"form": 1, "energy, eV": {"r²SCAN": 0.0, "PBEsol": 0.0, "RPBE": 0.0}, "in r²SCAN": {"parts": [{"part": "Zr vacancy", "site's depth under the top": 0.0, "neighbours": {"Al": "4 at 3.15", "Zr": "4 at 3.16"}, "neighbours in the perfect cell": {"Al": "4 at 3.10", "Zr": "4 at 3.11"}}], "structure": {"elements, in order": "Al8Zr24Al16Zr31", "positions": [[0.0, 0.0, 6.5], [4.3774, -4.3774, 6.5], [4.3774, 0.0, 6.5], [4.3774, 4.3774, 6.5], [8.7549, -4.3774, 6.5], [8.7549, 0.0, 6.5], [8.7549, 4.3774, 6.5], [13.1323, 0.0, 6.5], [2.1887, 2.1887, 6.5], [2.1887, 0.0, 8.6887], [8.7549, -6.5662, 8.6887], [6.5662, -2.1887, 6.5], [6.5662, -4.3774, 8.6887], [4.3774, -2.1887, 8.6887], [6.5662, 2.1887, 6.5], [6.5662, 0.0, 8.6887], [4.3774, 2.1887, 8.6887], [6.5662, 6.5662, 6.5], [6.5662, 4.3774, 8.6887], [13.1323, -2.1887, 8.6887], [10.9436, -2.1887, 6.5], [10.9436, -4.3774, 8.6887], [8.7549, -2.1887, 8.6887], [10.9436, 2.1887, 6.5], [10.9436, 0.0, 8.6887], [8.7549, 2.1887, 8.6887], [2.1887, -2.1887, 6.5], [10.9436, 4.3774, 8.6887], [8.7549, 6.5662, 8.6887], [6.5662, -6.5662, 6.5], [15.321, 0.0, 8.6887], [13.1323, 2.1887, 8.6887], [0.0066, 0.0, 10.911], [2.1603, -2.2172, 15.0751], [4.3774, -4.3709, 10.9111], [6.5622, -6.5701, 15.1858], [4.3775, 0.0, 10.9831], [6.5947, -2.2174, 15.075], [4.3774, 4.3709, 10.9111], [6.5947, 2.2174, 15.0751], [8.7549, -4.3775, 10.9238], [2.1604, 2.2171, 15.0758], [8.7484, 0.0, 10.9112], [10.9476, -2.1847, 15.186], [8.7549, 4.3774, 10.9237], [10.9476, 2.1846, 15.1859], [13.1324, 0.0, 10.9009], [6.5623, 6.5701, 15.1857], [2.1835, 2.1939, 10.9248], [2.1616, 0.0001, 13.1078], [8.7412, -6.5796, 13.1438], [6.5714, -2.1939, 10.9249], [6.5526, -4.3913, 13.1434], [4.3774, -2.2158, 13.1079], [8.7544, -4.3776, 15.3546], [6.5714, 2.194, 10.9248], [6.5933, 0.0, 13.1081], [4.3774, 2.2158, 13.108], [8.8401, -0.0001, 15.3568], [6.571, 6.5614, 10.9026], [6.5527, 4.3913, 13.1434], [13.1323, -2.1836, 13.1377], [8.7546, 4.3776, 15.3546], [10.9388, -2.1936, 10.9027], [10.9571, -4.3636, 13.1441], [8.7688, -2.1752, 13.1437], [4.378, 4.4628, 15.3569], [10.9389, 2.1935, 10.9027], [10.9487, 0.0, 13.1377], [8.7688, 2.1753, 13.1438], [13.1325, -0.0002, 15.3637], [2.1835, -2.1939, 10.9248], [10.9572, 4.3635, 13.1438], [8.7412, 6.5796, 13.1436], [4.3776, -4.4626, 15.3568], [6.571, -6.5614, 10.9027], [15.3161, 0.0, 13.1378], [13.1324, 2.1836, 13.1377], [-0.0852, -0.0002, 15.3569]]}}}, {"form": 2, "energy, eV": {"r²SCAN": 0.5, "PBEsol": 0.46, "RPBE": 0.49}, "in r²SCAN": {"parts": [{"part": "Al vacancy", "site's depth under the top": 0.2}, {"part": "Al on Zr's site", "site's depth under the top": 0.0}], "the parts' distances from each other, from an antisite's lattice site": [3.1]}}, {"form": 3, "energy, eV": {"r²SCAN": 1.1, "PBEsol": 0.95, "RPBE": 0.98}, "in r²SCAN": {"parts": [{"part": "Zr vacancy", "site's depth under the top": 0.0}, {"part": "Al on Zr's site", "site's depth under the top": 0.0}, {"part": "Zr on Al's site", "site's depth under the top": 0.2, "moment": 0.22}], "the parts' distances from each other, from an antisite's lattice site": [4.38, 3.1, 3.1]}}, {"form": 4, "energy, eV": {"r²SCAN": 1.13, "PBEsol": 1.02, "RPBE": 1.06}, "in r²SCAN": {"parts": [{"part": "Al vacancy", "site's depth under the top": 0.2}, {"part": "Al on Zr's site", "site's depth under the top": 0.0}, {"part": "Al on Zr's site", "site's depth under the top": 0.0}, {"part": "Zr on Al's site", "site's depth under the top": 0.2, "moment": 0.28}], "the parts' distances from each other, from an antisite's lattice site": [3.1, 3.1, 4.38, 4.38, 3.1, 3.1]}}], "hops, with energies likewise": [{"hop": 1, "from form": 1, "to form": 2, "moves": ["Al goes 3.28 Å, from Al's site to Zr's site"], "saddle, eV": {"r²SCAN": 1.24, "PBEsol": 1.13, "RPBE": 1.13}}, {"hop": 2, "from form": 3, "to form": 2, "moves": ["Zr goes 3.12 Å, from Al's site to Zr's site"], "saddle, eV": {"PBEsol": 1.38, "RPBE": 1.4}}, {"hop": 3, "from form": 3, "to form": 4, "moves": ["Al goes 3.32 Å, from Al's site to Zr's site"], "saddle, eV": {"r²SCAN": 2.05, "PBEsol": 1.83, "RPBE": 1.85}, "r²SCAN Vineyard prefactor from form 1, THz": 160.0}], "directions": {"in any direction": {"the hops in one period of r²SCAN's route, each in some orientation and sense": [3, 3, 2, 1, 1, 2], "limiting hop": {"r²SCAN": 3, "PBEsol": 3, "RPBE": 3}, "migration barrier, eV": {"r²SCAN": 2.05, "PBEsol": 1.83, "RPBE": 1.85, "spread": "0.21 eV, or 11% of their mean size"}, "activation energy, with its formation, eV": {"r²SCAN": 3.52, "PBEsol": 3.29, "RPBE": 3.22, "spread": "0.30 eV, or 9% of their mean size"}, "rates": {"r²SCAN unstable mode, i THz": 2.9, "r²SCAN Vineyard prefactor from form 1, in the fixed cell, THz": 160.0, "log10 of the passages over one such saddle each way, per second, over the number of defects in the lowest form": {"100 °C": {"r²SCAN": -13.4, "PBEsol": -10.6, "RPBE": -10.8, "spread": 2.8}, "300 °C": {"r²SCAN": -3.8, "PBEsol": -1.9, "RPBE": -2.1, "spread": 1.9}, "400 °C": {"r²SCAN": -1.1, "PBEsol": 0.5, "RPBE": 0.4, "spread": 1.6}}}, "log10 of the defect's own diffusion coefficient at 300 °C, in cm²/s": {"r²SCAN": -18.5, "PBEsol": -16.7, "RPBE": -16.8}, "log10 of δD, in cm³/s": {"100 °C": {"r²SCAN": -55.5, "PBEsol": -52.4, "RPBE": -51.4, "spread": 4.1}, "300 °C": {"r²SCAN": -38.9, "PBEsol": -36.9, "RPBE": -36.2, "spread": 2.7}, "400 °C": {"r²SCAN": -34.3, "PBEsol": -32.6, "RPBE": -32.0, "spread": 2.3}}, "limiting saddle, in r²SCAN": {"moving atoms": [{"element": "Al", "off the straight line": 0.41, "neighbours": {"Zr": "1 at 2.78, 1 at 2.86, 1 at 3.22, 1 at 3.51", "Al": "1 at 3.21"}, "moment": 0.16}], "structure": {"elements, in order": "Al8Zr24Al16Zr31", "positions": [[0.0, 0.0, 6.5], [4.3774, -4.3774, 6.5], [4.3774, 0.0, 6.5], [4.3774, 4.3774, 6.5], [8.7549, -4.3774, 6.5], [8.7549, 0.0, 6.5], [8.7549, 4.3774, 6.5], [13.1323, 0.0, 6.5], [2.1887, 2.1887, 6.5], [2.1887, 0.0, 8.6887], [8.7549, -6.5662, 8.6887], [6.5662, -2.1887, 6.5], [6.5662, -4.3774, 8.6887], [4.3774, -2.1887, 8.6887], [6.5662, 2.1887, 6.5], [6.5662, 0.0, 8.6887], [4.3774, 2.1887, 8.6887], [6.5662, 6.5662, 6.5], [6.5662, 4.3774, 8.6887], [13.1323, -2.1887, 8.6887], [10.9436, -2.1887, 6.5], [10.9436, -4.3774, 8.6887], [8.7549, -2.1887, 8.6887], [10.9436, 2.1887, 6.5], [10.9436, 0.0, 8.6887], [8.7549, 2.1887, 8.6887], [2.1887, -2.1887, 6.5], [10.9436, 4.3774, 8.6887], [8.7549, 6.5662, 8.6887], [6.5662, -6.5662, 6.5], [15.321, 0.0, 8.6887], [13.1323, 2.1887, 8.6887], [-0.0039, -0.0178, 10.9263], [4.359, 0.194, 15.0822], [4.3899, -4.3653, 10.9395], [6.5429, -6.526, 15.1281], [4.3785, -0.0104, 10.9161], [5.6997, -3.4435, 15.409], [4.3595, 4.3859, 10.8902], [6.5058, 2.1449, 15.1111], [8.7733, -4.3808, 10.881], [2.2016, 2.1574, 15.1138], [8.7592, 0.0024, 10.9206], [10.8763, -2.186, 15.1793], [8.7595, 4.3831, 10.9275], [10.9239, 2.2325, 15.1222], [13.1252, 0.0041, 10.9131], [6.5483, 6.5583, 15.1772], [2.184, 2.1757, 10.8969], [2.1804, -0.0321, 13.1673], [8.7621, -6.6258, 13.1609], [6.5864, -2.1743, 10.9021], [6.6901, -4.4075, 12.9914], [4.4339, -2.1709, 13.1809], [8.7564, -4.4634, 15.366], [6.5659, 2.1752, 10.9056], [6.59, 0.0141, 13.0964], [4.3487, 2.2455, 13.0472], [8.8831, 0.1157, 15.364], [6.5646, 6.5687, 10.9101], [6.5293, 4.3707, 13.1458], [13.0974, -2.2093, 13.1429], [8.6455, 4.3075, 15.3572], [10.9148, -2.1822, 10.9137], [10.8902, -4.3829, 13.137], [8.711, -2.1709, 13.1806], [4.3465, 4.4225, 15.3464], [10.9527, 2.1974, 10.9186], [10.9533, 0.0101, 13.1401], [8.7373, 2.1849, 13.1357], [13.1054, -0.0677, 15.3522], [2.1826, -2.191, 10.9597], [10.9623, 4.3924, 13.1301], [8.7408, 6.5489, 13.1673], [2.3886, -2.2693, 15.2988], [6.5627, -6.5896, 10.9081], [15.268, -0.0139, 13.1587], [13.1382, 2.1913, 13.1089], [-0.0725, -0.011, 15.3782]]}}}}, "for reference, copper's vacancy on (111), calculated alike": {"migration barrier, eV": {"r²SCAN": 0.74, "PBEsol": 0.75, "RPBE": 0.63}, "activation energy, with its formation, eV": {"r²SCAN": 1.61, "PBEsol": 1.68, "RPBE": 1.35}}, "doubts": ["Some of these results are doubtful; see the notes after them."], "notes_on_the_results": {"doubts": ["The search found other magnetic states, lower by up to 0.23 eV in r²SCAN and 0.03 eV in RPBE. Their energies are used, but their structures weren't relaxed again. r²SCAN tends to overstate metals' magnetism."]}, "run_times": ["r²SCAN relaxation of the crystal, and its stresses in each functional, in the DFT code (4 atoms): 29 s on 16 vCPUs (AMD EPYC).", "r²SCAN relaxation of the clean face in the DFT code (10 atoms): 7 s on 16 vCPUs (Intel Xeon 6975P-C).", "r²SCAN relaxation, 3 runs (79 to 80 atoms): 14 to 129 s each on 16 vCPUs (AMD EPYC 9755, Intel Xeon, Intel Xeon 6975P-C).", "r²SCAN single point, with a search for lower electronic states, in the DFT code (80 atoms): 2,915 s on 16 vCPUs (Intel Xeon 6975P-C).", "PBEsol single point, with a search for lower electronic states, in the DFT code (80 atoms): 245 s on 16 vCPUs (Intel Xeon 6975P-C).", "RPBE single point, with a search for lower electronic states, in the DFT code, 8 runs (79 to 80 atoms): 17 to 29 s each on one H100.", "r²SCAN vibrations in the DFT code, 2 runs (79 to 80 atoms): 19 to 48 s each on one H100.", "search for forms and paths on a learned potential (79 atoms): 237 s on 16 vCPUs (Intel Xeon).", "r²SCAN single points on proposed structures in the DFT code, 2 runs (79 atoms): 11 to 14 s each on one H100.", "r²SCAN relaxation, 2 runs (79 atoms): 9 to 15 s each on one H100.", "r²SCAN climbing-image elastic band in the DFT code, 4 runs (79 atoms): 24 to 30 s each on one H100.", "r²SCAN single point, with a search for lower electronic states, in the DFT code, 7 runs (79 atoms): 73 to 107 s each on one H100.", "PBEsol single point, with a search for lower electronic states, in the DFT code, 7 runs (79 atoms): 17 to 23 s each on one H100.", "r²SCAN vibrations, for some of the atoms, in the DFT code, 3 runs (79 atoms): 84 to 94 s each on one H100."]}